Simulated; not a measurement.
{"title": "The residual resistivity of HfN (rock salt) with Mo on sites of Hf, 12.0 for each 100 of all its sites, which is 24% of its Hf sites", "composition, at.%": {"Hf": 38.0, "N": 50.0, "Mo": 12.0}, "the perfect crystal": "HfN (rock salt), Fm-3m (225)", "series": ["The residual resistivity of HfN (rock salt) with Mo on sites of Hf", "The residual resistivity of HfN (rock salt) with defects, about 12 for each 100 of all the crystal's sites", "The residual resistivity of nitrides with Mo on sites of the other element, about 12 for each 100 of all the crystal's sites"], "method": "The Kubo–Greenwood formula, summed by our own script on the levels and velocities of plane-wave PAW DFT in VASP 6.6.1, in r²SCAN, PBEsol and LDA, all on structures that PBEsol relaxed at 520 eV on 2×2×2 k-points. Each method has one self-consistent run on each cell, on 8 other inequivalent k-points, at 400 eV, with a Gaussian smearing of 0.1 eV and the PBE PAW datasets N, Mo and Hf_pv. The runs have no spin, and no moments were tried. A periodic cell conducts perfectly by itself, so each one's conductivity, as a mean over directions, was summed with an added scattering rate η of 0.1 to 0.5 eV (a Lorentzian's half width), and fitted to 1/(ρ + aη) + cη. The result is the cells' mean ρ, and the extrapolation is our own. The atoms are at rest, so it leaves out phonons, as well as grain boundaries, surfaces, spin–orbit coupling and localisation beyond the cell.", "structures found by": "Three supercells of different shapes each had 104 Hf and 104 N sites. In each, 25 random Hf atoms were replaced by Mo. Each cell was shaken and relaxed on the learned potential PET-MAD, and PBEsol then relaxed its atoms and its cell. The disorder is frozen in, and wasn't annealed. We didn't calculate whether the crystal would hold so much, or would hold it in this form, so a real film may instead have other defects, clusters or a second phase.", "our tests": "We compared about 680 of our results with about 3 defects for each 100 sites, in PBEsol, with the dilute limit by another method and program, which they needn't match exactly. In hosts with ample carriers, about 530 defects with no spin gave a median of 0.99 times that limit, with four fifths between 0.78 and 1.22 times, and all between 0.3 and 2.5. Another 70 weak scatterers, whose limit is under 5 µΩ·cm, gave 0.8 to 2.3 times, and 34 that were run with spin 0.2 to 1.9. In semimetals and other hosts with few carriers, 46 gave 0.1 to 3.3 times. That leaves out the cases that we call unresolved and ten whose guests lay in another place, and no larger amount was compared. The functionals share these errors, so their spread is no bound on them.", "lab check": "This method narrowly passed its lab check on crystals. r²SCAN (or PBEsol, for three with moments) was off by a factor of 1.32 on average, where our limit for passing is 1.35, against the measured residual resistivities of 21 crystals with 2 to 26% of vacancies or solutes. It gave 0.6 to 1.3 times the measured value, but 3.5 times for one nitride whose perfect crystal is unstable. It put in the right order all ten pairs that differ only in amount, and whose measured values differ by over 20%. None had interstitials or exchanged atoms, and none was of NiAl, TiN, Ru, Mo, Rh or Ir.", "doubts": ["Some of these results are doubtful; see the notes after them."], "results": {"r²SCAN": {"the residual resistivity, in µΩ·cm": 325, "the same from each cell alone, µΩ·cm": [254, 340, 381], "the same from η of 0.2 to 0.6 eV, µΩ·cm": 306, "the same for the perfect crystal, which should give zero, µΩ·cm": 0.1, "states at the Fermi level, per eV and atom": 0.21, "the perfect crystal's states there": 0.28}, "PBEsol": {"the residual resistivity, in µΩ·cm": 250, "the same from each cell alone, µΩ·cm": [210, 262, 278], "the same from η of 0.2 to 0.6 eV, µΩ·cm": 239, "the same for the perfect crystal, which should give zero, µΩ·cm": 0.1, "states at the Fermi level, per eV and atom": 0.24, "the perfect crystal's states there": 0.29}, "LDA": {"the residual resistivity, in µΩ·cm": 243, "the same from each cell alone, µΩ·cm": [205, 256, 268], "the same from η of 0.2 to 0.6 eV, µΩ·cm": 233, "the same for the perfect crystal, which should give zero, µΩ·cm": 0.1, "states at the Fermi level, per eV and atom": 0.24, "the perfect crystal's states there": 0.29}}, "the methods' range, as % of their mean": 30, "the resistivity over the number of defects for each 100 of all the sites, µΩ·cm": {"r²SCAN": 27, "PBEsol": 21, "LDA": 20}, "each element's rough share of the states at the Fermi level within the atoms' spheres, in r²SCAN, %": {"Hf": 45, "N": 14, "Mo": 41}, "the relaxed cells, in PBEsol": {"density, g/cm³": 13.0, "the perfect crystal's density, g/cm³": 14.1, "swelling over the perfect crystal with as many sites, % by volume (unsure by 0.5 points or more)": -2.6, "the largest principal strain of any cell against the perfect crystal, at equal volumes, % (unsure by up to 2 points)": 0.4, "rms move of the atoms from their sites, Å": 0.1, "shortest and typical distance from an atom of the first element to the nearest of the second, Å": {"Mo–Mo": [2.74, 3.12], "Mo–Hf": [2.81, 2.92], "Mo–N": [2.09, 2.18], "Hf–Hf": [2.98, 3.08], "Hf–N": [2.1, 2.17], "N–N": [2.9, 3.05]}}, "the first cell": {"vectors, Å": [[6.672, -8.933, 6.696], [-11.125, -6.675, 0.039], [4.469, -6.642, -11.104]], "atoms, Å": [["N", -2.28, -17.95, -4.41], ["N", -2.2, -8.84, -8.85], ["N", 6.66, -15.62, -2.09], ["N", 9.0, -13.37, -2.14], ["N", 0.0, -17.79, -2.17], ["N", 2.33, -11.17, -6.58], ["N", 4.44, -8.89, -6.66], ["N", -4.43, -13.46, -6.63], ["N", -0.01, -15.57, -4.39], ["N", 2.09, -13.35, -4.48], ["N", 4.48, -11.09, -4.43], ["N", -4.53, -15.49, -4.42], ["N", 2.26, -15.53, -2.22], ["N", 4.6, -13.35, -2.18], ["N", 6.69, -11.21, -2.12], ["N", -2.19, -15.6, -2.19], ["N", -4.41, -9.06, -6.6], ["N", 4.43, -15.55, 0.1], ["N", 6.73, -13.39, -0.01], ["N", -2.21, -17.83, 0.05], ["N", -2.18, -11.06, -6.6], ["N", -0.07, -8.83, -6.64], ["N", 2.21, -6.71, -6.66], ["N", -6.75, -11.09, -6.6], ["N", -2.22, -13.51, -4.39], ["N", 0.06, -11.1, -4.45], ["N", 2.21, -8.93, -4.44], ["N", 4.56, -6.64, -4.42], ["N", -4.43, -11.1, -4.42], ["N", 0.07, -13.34, -2.25], ["N", 2.26, -11.05, -2.2], ["N", 4.47, -8.89, -2.24], ["N", -4.44, -13.35, -2.18], ["N", -0.01, -15.55, 0.08], ["N", 2.24, -13.46, -0.09], ["N", 4.43, -11.07, 0.01], ["N", -4.43, -15.59, 0.04], ["N", -4.45, -6.7, -4.46], ["N", 4.47, -13.38, 2.28], ["N", 6.68, -11.17, 2.18], ["N", -2.18, -15.59, 2.32], ["N", -2.21, -8.92, -4.42], ["N", 0.03, -6.67, -4.45], ["N", 2.23, -4.4, -4.39], ["N", -6.67, -8.88, -4.52], ["N", -2.23, -11.11, -2.11], ["N", 0.01, -8.91, -2.23], ["N", 2.22, -6.62, -2.1], ["N", -6.68, -11.12, -2.17], ["N", -2.33, -13.37, 0.05], ["N", 0.05, -11.1, 0.05], ["N", 2.24, -8.91, 0.04], ["N", 4.45, -6.78, 0.01], ["N", -4.37, -11.1, 0.05], ["N", 0.08, -13.4, 2.25], ["N", 2.26, -11.22, 2.15], ["N", 4.44, -8.92, 2.3], ["N", -4.46, -13.37, 2.29], ["N", -6.63, -6.67, -2.16], ["N", 2.23, -13.38, 4.42], ["N", 4.42, -11.19, 4.49], ["N", -4.44, -15.58, 4.53], ["N", -4.36, -8.89, -2.2], ["N", -2.23, -6.66, -2.08], ["N", 0.03, -4.47, -2.19], ["N", -8.82, -8.87, -2.13], ["N", -2.26, -8.93, 0.03], ["N", 0.03, -6.65, 0.04], ["N", 2.31, -4.38, 0.08], ["N", -6.75, -8.9, -0.09], ["N", -2.21, -11.15, 2.26], ["N", 0.02, -8.92, 2.3], ["N", 2.24, -6.75, 2.29], ["N", -6.78, -11.12, 2.32], ["N", -2.34, -13.41, 4.49], ["N", 0.0, -11.1, 4.48], ["N", 2.25, -8.8, 4.57], ["N", 4.45, -6.68, 4.53], ["N", 0.11, -17.78, -6.63], ["N", -6.68, -4.38, 0.05], ["N", 6.69, -17.73, -4.39], ["N", 8.98, -15.65, -4.4], ["N", -0.03, -20.05, -4.36], ["N", -4.42, -6.67, 0.0], ["N", -2.24, -4.42, -0.01], ["N", -0.09, -2.24, -0.03], ["N", -8.86, -6.62, 0.07], ["N", -4.52, -8.9, 2.25], ["N", -2.24, -6.67, 2.26], ["N", -0.13, -4.44, 2.25], ["N", -4.45, -15.56, -8.79], ["N", 2.24, -15.55, -6.59], ["N", 4.48, -13.32, -6.62], ["N", 6.76, -11.1, -6.54], ["N", -2.21, -15.51, -6.68], ["N", 2.23, -17.78, -4.37], ["N", 4.52, -15.58, -4.34], ["N", 6.58, -13.24, -4.41], ["N", -2.23, -13.36, -8.76], ["N", -0.01, -11.08, -8.98], ["N", 2.23, -8.85, -8.94], ["N", 4.45, -6.68, -8.88], ["N", -4.41, -11.07, -8.92], ["N", 0.0, -13.32, -6.64], ["Mo", 6.79, -15.42, -4.28], ["Mo", 8.76, -13.52, -4.32], ["Mo", -2.08, -17.69, -6.5], ["Mo", 4.27, -13.37, -4.42], ["Mo", 6.71, -10.95, -4.26], ["Mo", 6.85, -13.47, -2.35], ["Mo", 0.13, -11.02, -6.72], ["Mo", 2.13, -9.0, -6.71], ["Mo", -2.35, -15.75, -4.46], ["Mo", 2.32, -13.28, -2.31], ["Mo", 2.19, -15.74, -0.03], ["Mo", 4.52, -13.25, 0.11], ["Mo", -4.58, -11.27, -6.69], ["Mo", -2.15, -11.22, -4.31], ["Mo", 2.34, -6.66, -4.36], ["Mo", -0.15, -13.32, -0.05], ["Mo", -2.25, -6.62, -4.23], ["Mo", -0.16, -13.27, 4.54], ["Mo", 2.16, -11.0, 4.37], ["Mo", -6.55, -8.95, -2.36], ["Mo", 0.02, -2.26, -2.33], ["Mo", -6.61, -11.27, 0.02], ["Mo", 2.07, -4.5, 2.29], ["Mo", -9.0, -8.82, 0.08], ["Mo", -6.61, -6.56, 0.13], ["Hf", 6.76, -13.24, -6.62], ["Hf", 2.32, -20.03, -4.45], ["Hf", 4.52, -17.78, -4.45], ["Hf", -0.06, -13.32, -8.87], ["Hf", 2.17, -11.06, -8.77], ["Hf", 4.53, -8.89, -8.87], ["Hf", -0.07, -15.62, -6.61], ["Hf", 2.23, -13.34, -6.64], ["Hf", 4.53, -11.11, -6.65], ["Hf", -0.05, -17.8, -4.42], ["Hf", 2.28, -15.49, -4.38], ["Hf", 0.08, -20.05, -2.13], ["Hf", 2.26, -17.77, -2.11], ["Hf", 4.43, -15.45, -2.14], ["Hf", -4.39, -13.29, -8.84], ["Hf", -2.21, -11.12, -8.81], ["Hf", 0.0, -8.9, -8.79], ["Hf", 2.17, -6.61, -8.93], ["Hf", -4.33, -15.64, -6.57], ["Hf", -2.24, -13.23, -6.57], ["Hf", 4.47, -6.64, -6.64], ["Hf", -0.09, -13.28, -4.43], ["Hf", 2.25, -11.2, -4.39], ["Hf", 4.36, -8.83, -4.48], ["Hf", -2.26, -17.86, -2.22], ["Hf", 0.08, -15.52, -2.11], ["Hf", 4.51, -11.24, -2.25], ["Hf", 0.09, -17.79, 0.05], ["Hf", 6.63, -11.2, 0.01], ["Hf", -2.31, -8.85, -6.56], ["Hf", -0.04, -6.62, -6.58], ["Hf", 2.23, -4.47, -6.61], ["Hf", -4.38, -13.25, -4.43], ["Hf", 0.03, -8.91, -4.48], ["Hf", -4.41, -15.62, -2.25], ["Hf", -2.19, -13.33, -2.18], ["Hf", 0.0, -11.16, -2.2], ["Hf", 2.22, -8.84, -2.21], ["Hf", 4.42, -6.64, -2.23], ["Hf", -2.21, -15.56, 0.06], ["Hf", 2.24, -11.28, -0.05], ["Hf", 4.46, -8.93, 0.03], ["Hf", -2.24, -17.78, 2.35], ["Hf", 0.03, -15.58, 2.28], ["Hf", 2.3, -13.47, 2.16], ["Hf", 4.46, -11.18, 2.26], ["Hf", -6.68, -11.09, -4.39], ["Hf", -4.44, -8.88, -4.41], ["Hf", -0.02, -4.44, -4.41], ["Hf", -4.49, -11.08, -2.15], ["Hf", -2.19, -8.88, -2.22], ["Hf", 0.0, -6.67, -2.24], ["Hf", 2.26, -4.34, -2.14], ["Hf", -4.5, -13.3, 0.06], ["Hf", -2.15, -11.18, 0.05], ["Hf", 0.01, -8.89, 0.05], ["Hf", 2.27, -6.59, 0.11], ["Hf", -4.44, -15.62, 2.33], ["Hf", -2.18, -13.38, 2.29], ["Hf", 0.07, -11.22, 2.31], ["Hf", 2.23, -8.99, 2.3], ["Hf", 4.43, -6.61, 2.24], ["Hf", -2.12, -15.66, 4.59], ["Hf", 4.4, -8.96, 4.52], ["Hf", -4.47, -6.71, -2.21], ["Hf", -2.19, -4.47, -2.25], ["Hf", -4.55, -8.89, 0.0], ["Hf", -2.21, -6.68, 0.04], ["Hf", 0.08, -4.39, 0.06], ["Hf", -4.51, -11.12, 2.26], ["Hf", -2.21, -8.92, 2.26], ["Hf", 0.04, -6.65, 2.27], ["Hf", -4.51, -13.33, 4.53], ["Hf", -2.18, -11.19, 4.48], ["Hf", 0.09, -8.89, 4.54], ["Hf", -4.54, -4.48, -0.09], ["Hf", -2.26, -2.23, -0.04], ["Hf", -11.06, -6.76, 0.02], ["Hf", -6.79, -8.96, 2.1]]}, "notes_on_the_results": {"doubts": ["Above about 300 µΩ·cm, localisation and the functionals' too small gaps matter, so the true value may be far higher.", "The methods differ by over 30%."]}, "run_times": ["relaxations with the learned potential PET-MAD, and not DFT, 4 runs (208 atoms): 17 to 53 s each on 4 vCPUs (AMD EPYC, Intel Xeon).", "PBEsol relaxation, in VASP, 8 runs (208 atoms): 1,002 to 8,718 s each on 32 vCPUs (AMD EPYC, Intel Xeon).", "r²SCAN single point with optical matrix elements, in VASP, 6 runs (208 atoms): 1,180 to 4,871 s each on 32 vCPUs (AMD EPYC, Intel Xeon).", "PBEsol single point with optical matrix elements, in VASP, 6 runs (208 atoms): 1,221 to 2,286 s each on 32 vCPUs (AMD EPYC, Intel Xeon).", "LDA single point with optical matrix elements, in VASP, 6 runs (208 atoms): 1,172 to 3,286 s each on 32 vCPUs (AMD EPYC, Intel Xeon)."]}